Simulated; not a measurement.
{"formula": "BiTeI", "space_group": "P3m1", "property": "the optical frequencies, with the atoms that move in each", "method": {"name": "lattice dynamics at Γ, starting from the crystal as relaxed in HSE06+D3", "program": "our DFT code", "run_in": "HSE06+D3", "as_run": ["Our DFT code calculated the vibrations at Γ by perturbation theory in HSE06+D3, for the relaxed crystal."], "in_general": "The harmonic frequencies at the zone centre of the primitive cell are calculated in the ground state's own method and magnetic order, for a metal or an insulator. They leave out the longitudinal shift, anharmonicity and the rest of the zone, so they can't show that a crystal is stable. Against 15 or more crystals' measurements, r²SCAN's and HSE06's highest frequency was typically 2 or 3% off, more if soft. Our DFT code gives the force constants, or VASP the forces on displaced atoms, from which our own scripts take them. The scripts impose the crystal's symmetry and the acoustic sum rule, and find the modes.", "caveats": ["It is sometimes given in P3, a subgroup of this structure's P3m1."]}, "notes": ["Our DFT code calculated the vibrations at Γ by perturbation theory in HSE06+D3, for the relaxed crystal."], "values": {"lowest_optical_vibration_at_Γ_in_cm⁻¹": 66, "highest_vibration_at_Γ_without_the_longitudinal_shift_in_cm⁻¹": 162}, "structure": {"cell": {"a": 4.285, "c": 6.71}, "sites": [["Bi", "1a", 0, 0, 0], ["Te", "1b", "1/3", "2/3", 0.2526], ["I", "1c", "2/3", "1/3", 0.688]], "relaxed_in": "HSE06+D3", "starting_structure": "a calculated one from the Materials Project"}, "notes_on_the_results": {"notes": ["Optical vibrations at Γ in cm⁻¹, each with the element that has the largest share of its kinetic energy: 66 (×2, 66% I), 105 (71% I), 116 (×2, 72% Te), 162 (54% Te). In a polar crystal these are the transverse frequencies.", "Each element's frequency in cm⁻¹, if one of its atoms moved in every primitive cell, all in step, with the other atoms held, as a root mean square over sites and directions: Bi 84, Te 109 and I 73. The root mean square of all the frequencies at Γ, with the three acoustic ones as zero, is 90 cm⁻¹."]}, "run_times": {"this_calculation": ["Our DFT code, HSE06+D3 DFPT Γ-point phonons with their ground state (3 atoms, 243 k-points): 5.4 min on 32 vCPUs (Intel Xeon)."]}}